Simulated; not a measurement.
{"series": "SiBrI2* → SiI2* + Br*, on the clean faces of conductors", "what_changes": "the face", "about": "These values are gathered from the members' own records, and the series may have further members that aren't given here. A pair of members is compared in the methods that have both. The methods disagree on it if two put it in opposite orders, each by more than any stated margin, and it's otherwise too close to tell if one is within that margin. Signs are counted likewise. A percentage is null where the mean size is within the margin. Agreement between methods doesn't show that they're right.", "quantities": [{"quantity": "the reaction's energy, in eV"}, {"quantity": "the barrier, as the rise from the reactants to the highest of them, the top and the products, in eV", "methods_and_checks": ["Plane-wave PAW DFT. rev-vdW-DF2 made the structures and vibrations, from starts that learned potentials proposed, and r²SCAN+rVV10, optB88-vdW and RPBE are single points on those structures. optB88-vdW is close kin to rev-vdW-DF2, so their agreement shows little, and RPBE has no dispersion, so it binds large fragments too weakly. A star marks what is adsorbed. Each fragment is alone in its cell on a clean face, where a film that grows is crowded and rough. Energies are electronic, with no zero-point energy unless they say so. Against 15 barriers of small molecules on Ru, Rh, Ir and NiAl, derived from measurements (three are those of functionals that match molecular beams, one of them RPBE), the mean absolute error was 0.41 eV (46% of the mean size) in rev-vdW-DF2, 0.50 (55%) in r²SCAN+rVV10, 0.35 (39%) in optB88-vdW and 0.16 (18%) in RPBE. On average rev-vdW-DF2 put the 7 from the gas 0.56 eV (77%) too low, the 5 splittings on the surface 0.29 eV (31%) too low and the 3 recombinations 0.28 eV (22%) too high. In rev-vdW-DF2, 29 differences between them of over 0.2 eV (0.87 on average) were 58% off, and 86% had the right sign. So rev-vdW-DF2 missed our pass mark (0.2 eV and 25%, with differences under 50% off and 85% right in sign). RPBE met it. Trends between faces are barely tested. No measured case had a halogen, a precursor or a large ligand, or was on Mo or a silicide."], "members": [{"member": "C49-TiSi₂(021)", "note": "SiBrI2* moves an atom of the slab by 1.19 Å, so it doesn't simply lie on the face as that was cut. The top moves an atom of the slab by 1.19 Å, so it doesn't simply lie on the face as that was cut.", "rev-vdW-DF2": 0.39, "r²SCAN+rVV10": 0.53, "optB88-vdW": 0.36, "RPBE": 0.48}, {"member": "C54-TiSi₂(111)", "rev-vdW-DF2": 0.15, "r²SCAN+rVV10": 0.17, "optB88-vdW": 0.15, "RPBE": 0.11}, {"member": "C54-TiSi₂(131)", "rev-vdW-DF2": 0.15, "r²SCAN+rVV10": 0.18, "optB88-vdW": 0.13, "RPBE": 0.14}, {"member": "HfSi(210)", "note": "The saddle's mode hardly changes the reacting Br–Si distance, so it's mainly another motion, such as a turn, a slide or an approach to the slab. Further bonds part past its top.", "rev-vdW-DF2": 0.05, "r²SCAN+rVV10": 0.08, "optB88-vdW": 0.04, "RPBE": 0.08}, {"member": "Mo₃Si(110)", "rev-vdW-DF2": 0.42, "optB88-vdW": 0.4, "RPBE": 0.42}, {"member": "Mo₅Si₃(110)", "note": "Further bonds part past its top.", "rev-vdW-DF2": 0.11, "r²SCAN+rVV10": 0.16, "optB88-vdW": 0.12, "RPBE": 0.13}, {"member": "NbSi₂(10-12)", "note": "SiI2* moves distant atoms of the slab by up to 0.8 Å, so its energy may include a change of the face itself.", "rev-vdW-DF2": 0.27, "r²SCAN+rVV10": 0.27, "optB88-vdW": 0.3, "RPBE": 0.29}, {"member": "ScSi(010)", "note": "The saddle's mode hardly changes the reacting Br–Si distance, so it's mainly another motion, such as a turn, a slide or an approach to the slab. Further bonds part past its top.", "rev-vdW-DF2": 0.01, "r²SCAN+rVV10": 0.01, "optB88-vdW": 0.02, "RPBE": 0.01}, {"member": "TaSi₂(10-12)", "rev-vdW-DF2": 0.26, "r²SCAN+rVV10": 0.29, "optB88-vdW": 0.25, "RPBE": 0.28}, {"member": "TiSi(210)", "note": "In DFT a rough band between a minimum of the reactants and one of the products showed no saddle above both, so the top is the highest minimum on it. ", "rev-vdW-DF2": 0.04, "r²SCAN+rVV10": 0.03, "optB88-vdW": 0.03, "RPBE": 0.04}, {"member": "ZrSi₂(021)", "r²SCAN+rVV10": 0.65, "optB88-vdW": 0.44, "RPBE": 0.37}, {"member": "hexagonal MoSi₂(10-11)", "note": "SiBrI2* moves an atom of the slab by 1.08 Å, so it doesn't simply lie on the face as that was cut. Br* moves an atom of the slab by 0.8 Å, so it doesn't simply lie on the face as that was cut. SiI2* moves an atom of the slab by 0.87 Å, so it doesn't simply lie on the face as that was cut. The top moves an atom of the slab by 0.92 Å, so it doesn't simply lie on the face as that was cut.", "rev-vdW-DF2": 0.32, "r²SCAN+rVV10": 0.38, "optB88-vdW": 0.3, "RPBE": 0.3}, {"member": "tetragonal MoSi₂(110)", "rev-vdW-DF2": 0.31, "r²SCAN+rVV10": 0.34, "optB88-vdW": 0.29, "RPBE": 0.3}, {"member": "tetragonal MoSi₂(112)", "note": "SiI2* has a pose 0.12 eV lower in rev-vdW-DF2 that counts as broken, though its Si–I distance is only 3.30 Å, so its energy depends on where a bond is taken to end. The top moves distant atoms of the slab by up to 0.46 Å, so its energy may include a change of the face itself.", "r²SCAN+rVV10": 0.56, "optB88-vdW": 0.49}, {"member": "tetragonal WSi₂(112)", "note": "SiI2* has a pose 0.14 eV lower in rev-vdW-DF2 that counts as broken, though its I–Si distance is only 3.29 Å, so its energy depends on where a bond is taken to end. On a rigid slab the saddle has no imaginary mode, so its lowest one is left out of the rates.", "rev-vdW-DF2": 0.09, "r²SCAN+rVV10": 0.11, "optB88-vdW": 0.09, "RPBE": 0.1}]}]}